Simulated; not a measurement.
{"formula": "Zr6RuTe2", "space_group": "P-62m", "property": "phonon spectrum", "method": {"name": "harmonic phonons by finite displacements in r²SCAN", "program": "Our DFT code for the forces and phonopy 4.13 for the interpolation, with our own scripts for the force constants and sums", "known_error": "In our tests of r²SCAN, 11 of 136 crystals with a measured structure had an imaginary mode, and in 7 crystals whose lowest mode was at 20i to 73i cm⁻¹, VASP's lay within 9 cm⁻¹ of it."}, "notes": ["The force constants are from frozen waves at 6 distinct wavevectors, on a superlattice that is at least 14 Å across. The softest waves were calculated again with more k-points.", "The electrons are smeared by 0.15 eV, which weakens any anomaly that comes from the Fermi surface.", "The zone's boundary is listed only where a wave doubles the cell.", "In a metal an imaginary mode can depend on the functional: in our test on a compound without moments, one of about 70i cm⁻¹ in r²SCAN was a real 75 in PBEsol.", "The k-points can move a metal's low modes far: in our tests a denser mesh raised one by half in one metal, and made a large imaginary one real in another.", "The dispersion's lines are in the reciprocal axes of the conventional cell, and run from Γ up to the wave that doubles the primitive cell. A point with * is interpolated, which is least sure for the lowest branches, and can make a real mode imaginary.", "A negative frequency is an imaginary one.", "The values leave out spin–orbit coupling."], "caution": "Some of these results are doubtful; see the notes after them.", "values": {"has_imaginary_modes": true, "most_imaginary_frequency_cm-1": -8, "most_imaginary_at": "L", "highest_frequency_cm-1": 227, "optical_frequencies_at_gamma_cm-1": [96, 96, 107, 108, 108, 124, 129, 129, 132, 139, 157, 157, 161, 161, 165, 172, 179, 179, 182, 195, 195, 199, 199, 222], "frequencies_at_zone_boundary_cm-1": {"L": [-8, 77, 90, 98, 104, 110, 112, 115, 120, 125, 135, 139, 150, 151, 157, 157, 157, 162, 173, 181, 182, 184, 185, 188, 190, 194, 227], "A": [15, 77, 77, 90, 103, 103, 121, 121, 125, 125, 128, 146, 150, 150, 160, 160, 161, 161, 166, 171, 174, 180, 180, 193, 200, 200, 222], "M": [60, 64, 71, 73, 87, 107, 110, 111, 119, 123, 123, 132, 136, 142, 152, 164, 166, 167, 170, 178, 180, 183, 193, 198, 198, 208, 225]}, "dispersion_cm-1": {"(ζ, 0, 0)": {"ζ = 0": [0, 0, 0, 96, 96, 107, 108, 108, 124, 129, 129, 132, 139, 157, 157, 161, 161, 165, 172, 179, 179, 182, 195, 195, 199, 199, 222], "ζ = 1/4*": [32, 37, 60, 86, 91, 99, 112, 114, 115, 126, 132, 133, 137, 149, 157, 162, 164, 169, 172, 174, 180, 181, 192, 196, 200, 203, 224], "ζ = 1/2": [60, 64, 71, 73, 87, 107, 110, 111, 119, 123, 123, 132, 136, 142, 152, 164, 166, 167, 170, 178, 180, 183, 193, 198, 198, 208, 225]}, "(ζ, ζ, 0)": {"ζ = 0": [0, 0, 0, 96, 96, 107, 108, 108, 124, 129, 129, 132, 139, 157, 157, 161, 161, 165, 172, 179, 179, 182, 195, 195, 199, 199, 222], "ζ = 1/3*": [68, 70, 70, 78, 85, 85, 118, 118, 120, 125, 125, 134, 134, 143, 149, 159, 159, 162, 175, 175, 180, 193, 193, 196, 204, 204, 226], "ζ = 1/2": [60, 64, 71, 73, 87, 107, 110, 111, 119, 123, 123, 132, 136, 142, 152, 164, 166, 167, 170, 178, 180, 183, 193, 198, 198, 208, 225]}, "(0, 0, ζ)": {"ζ = 0": [0, 0, 0, 96, 96, 107, 108, 108, 124, 129, 129, 132, 139, 157, 157, 161, 161, 165, 172, 179, 179, 182, 195, 195, 199, 199, 222], "ζ = 1/4": [67, 67, 88, 98, 98, 100, 104, 113, 113, 118, 118, 139, 142, 142, 161, 163, 165, 165, 173, 173, 176, 181, 191, 191, 199, 199, 221], "ζ = 1/2": [15, 77, 77, 90, 103, 103, 121, 121, 125, 125, 128, 146, 150, 150, 160, 160, 161, 161, 166, 171, 174, 180, 180, 193, 200, 200, 222]}}, "density_of_states": {"bin_width_cm-1": 20, "percent_of_modes": [0, 1, 3, 4, 11, 12, 13, 16, 18, 17, 1, 4], "percent_imaginary": 0.1}, "mean_frequency_cm-1": null, "zero_point_energy_meV_per_atom": null, "vibrational_entropy_J_per_K_mol_atoms": null, "isochoric_heat_capacity_J_per_K_mol_atoms": null}, "structure": {"cell": {"a": 7.881, "c": 3.629}, "sites": [["Zr", "3f", 0.4063, 0, 0], ["Zr", "3g", 0.753, 0, 0.5], ["Ru", "1a", 0, 0, 0], ["Te", "2d", "1/3", "2/3", 0.5]], "relaxed_in": "r²SCAN", "starting_structure": "a calculated one from the Materials Cloud three-dimensional crystals database, as copied in the data set Massive Atomic Diversity"}, "ground_state": {"method": "r²SCAN", "program": "our DFT code", "energy_above_hull_meV_per_atom": 1, "magnetic_order": "none"}, "notes_on_the_results": {"notes": ["There are imaginary modes at 1 of the 6 wavevectors that were calculated. The lowest calculated mode is 8i cm⁻¹ at L. It has 60% of its kinetic energy on Ru and 31% on Zr. Ru moves furthest. So the crystal, as calculated, would probably distort at 0 K, unless zero-point motion prevents it. Heat can make such a structure stable, which harmonic phonons can't show.", "The sums over the modes don't count as values, since they need every mode to be real. With every imaginary mode taken as a real one of the same size, the sums over the zone give a mean frequency of 143 cm⁻¹, a zero-point energy of 26.5 meV per atom, and at 298 K an entropy of 36.4 and a heat capacity of 23.9 J/(K·mol of atoms). The lowest gap in the spectrum runs from 208 to 221 cm⁻¹."]}, "run_times": {"this_property": ["Our DFT code, r²SCAN single point (9 atoms, 768 k-points): 25 s on 4 vCPUs (AMD EPYC).", "Our DFT code, r²SCAN single point, 51 runs: from 22 s (9 atoms, 2,000 k-points) to 4.7 min (18 atoms, 10×10×10 k-mesh) on 16 vCPUs (AMD EPYC), summing to 2.1 h.", "phonopy, phonon spectrum and thermal properties from given force constants (9 atoms): 2 s on 4 vCPUs (AMD EPYC).", "phonopy, phonon density of states from given force constants (9 atoms): 2 s on 4 vCPUs (AMD EPYC).", "phonopy, phonon dispersion from given force constants (9 atoms): 1 s on 4 vCPUs (AMD EPYC).", "Together these used 33 vCPU-hours."]}}